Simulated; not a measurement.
{"formula": "Na5RuO5", "space_group": "C2/m", "property": "refractive index and optical absorption", "method": {"name": "r²SCAN by independent particles, moved to HSE06's gap, without excitons, local fields, phonons or spin–orbit coupling", "program": "dft", "known_error": "We have no test on magnets, and in our tests on 54 other crystals with direct gaps over 1.2 eV, it missed the refractive index measured below the gap by 3% on average."}, "notes": ["The onsets share the error of HSE06's gap. In our one test on a magnet of a 4d or 5d metal HSE06's gap was about 2 eV wider than the measured one, and in 44 magnetic insulators of 3d metals it missed by 0.7 eV on average.", "The remaining notes are on the crystal's structure and ground state.", "r²SCAN can choose the wrong magnetic order, or give one to a crystal that really has none."], "caution": "Some of these results are doubtful; see the notes after them.", "values": {"refractive_index_at_long_wavelengths": 2.15, "electronic_permittivity": 4.61, "refractive_index_at_589_nm": 2.4, "refractive_index_at_589_nm_by_polarisation": {"nearly perpendicular to the bc plane": 2.27, "at 5° from c": 2.31, "along b": 2.61}, "birefringence_at_long_wavelengths": 0.176, "birefringence_at_589_nm": 0.341, "abbe_number": null, "onset_of_direct_absorption_at_1_per_μm_eV": 2.56, "onset_above_band_gap_eV": 1.05, "onset_of_direct_absorption_at_10_per_μm_eV": 2.87, "direct_absorption_at_589_nm_per_μm": 0.083, "efficiency_of_an_ideal_solar_cell_0.5_μm_thick_by_direct_absorption_percent": 8.7}, "structure": {"cell": {"a": 10.608, "b": 4.328, "c": 6.333, "beta": 108.53}, "sites": [["Na", "2a", 0, 0, 0], ["Na", "4i", 0.3049, 0, 0.1808], ["Na", "4i", 0.3221, 0, 0.6419], ["Ru", "2c", 0, 0, 0.5], ["O", "2d", 0, 0.5, 0.5], ["O", "4i", 0.1318, 0, 0.3456], ["O", "4i", 0.1419, 0, 0.7908]], "relaxed_in": "r²SCAN", "starting_structure": "a calculated one from the Alexandria database"}, "ground_state": {"method": "r²SCAN", "program": "dft", "energy_above_hull_meV_per_atom": 60, "magnetic_order": "antiferromagnetic"}, "notes_on_the_results": {"notes": ["Every transition is moved up by 1.11 eV, which makes the least direct gap 1.53 eV, as in HSE06. That is also its band gap, to within 0.02 eV.", "The transition across r²SCAN's least direct gap is forbidden or nearly so: its Kane energy 2|p|²/m is under 0.01 eV. The first transition at that point whose mean Kane energy is 1 eV or more lies 1.34 eV higher.", "Direct absorption that is under 1 per μm, but can still matter in a thick piece, begins at the least direct gap of 1.53 eV.", "Some polarisation reaches 1 per μm at 2.55 eV, and at 2.64 eV all of them do, a spread of 0.09 eV. The first polarisation lies along b and the last nearly perpendicular to the ab plane, 90° apart.", "Up to 9 eV, the mean ε₂, smoothed by 0.1 eV, has 6 peaks, of which the lowest in energy and the most prominent are 5.1 at 3.0 eV, 7.9 at 3.7 eV, 3.5 at 5.9 eV and 3.5 at 7.3 eV.", "Light of 589 nm lies above the direct gap, so the index there is the real part of a complex one, which we haven't tested and which can change fast with the wavelength. The mean index rises by 0.3839 from 656 to 486 nm, for an Abbe number of 3.7, which doesn't count, since the crystal absorbs at or near those wavelengths.", "Sunlight (AM1.5G) offers 28.7 mA/cm² above the band gap of 1.51 eV, of which a film 500 nm thick on a mirror, with no reflection at its front, absorbs 8.1. With only the radiative loss of a perfect absorber with that gap, a film's efficiency would be 8.7%. That is as uncertain as the absorption near the edge.", "The shift exceeds the gap that it corrects, so the strength of the absorption near the edge is uncertain. Where that absorption is strong, the index is uncertain too, even at long wavelengths. In a magnet one shift for all transitions is crude, and those within an ion's own shell, which colour many such crystals, are missing.", "HSE06 can hold up moments and open a false gap in a compound of a 4d or 5d metal that is really a metal, as many ruthenates and molybdates are.", "The remaining notes are on the crystal's structure and ground state.", "Without a U, the gap in r²SCAN of a compound with moments on an open d shell can be several times too narrow.", "The ground state leaves out spin–orbit coupling, which is strong on Ru, and can change or remove the moments, and with them the order and any gap."]}, "run_times": {"this_property": ["HSE06 single point with band energies (22 atoms, 30 k-points, bands at 5 k-points, spin-polarised): 60 s on 16 vCPUs (Intel Xeon).", "r²SCAN single point with independent-particle optics (22 atoms, 144 k-points, 163 bands, k·p interpolation between the k-points, spin-polarised): 2.3 min on 16 vCPUs (Intel Xeon).", "r²SCAN single point with independent-particle optics (22 atoms, 144 k-points, 1 k-point for the optics, 36 empty bands, spin-polarised): 39 s on 16 vCPUs (Intel Xeon).", "Together these used 63 vCPU-minutes."]}}